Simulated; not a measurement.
{"molecule": "NbF4(NHMe)", "what": "The cross section and rate for the ionisation of tetrafluoro(methylamido)niobium by electrons, with its polarisability, in the gas", "formula": "CH4F4NNb", "ligands": {"NHMe": "methylamido"}, "about": "Each species is calculated as one molecule in vacuum, in its lowest form found. Molecules are chosen to fill series, and some have never been made.", "series": ["The ions of NbF4X, in the gas"], "method": {"structure": "The lowest form found of the neutral, a singlet, from starts that the learned potential OrbMol-v2 proposed. It was relaxed in ωB97X-D3(BJ), in PySCF.", "cross_section": "The binary-encounter-Bethe (BEB) model of Kim and Rudd (Phys. Rev. A 50, 3954), a formula with no fitted constant, on the binding and kinetic energies of Hartree–Fock orbitals from PySCF 2.15.1. Those are in def2-TZVP. The level with the largest share (100%) of the orbital that ωB97X-D3(BJ)'s ion lacks is moved to ωB97M-V's vertical ionisation energy, as is any that lies above that, and the others keep Hartree–Fock's energies, which are often too deep. The rates depend strongly on those levels, so they're rougher than the peak. It's the total over all the ions that a collision gives, but leaves out excitation followed by autoionisation. Orbitals of like energies are listed together. Atoms beyond Ne have that basis uncontracted, and SBKJC core potentials, after Huo and Kim (Chem. Phys. Lett. 319, 576). Ionisation from those cores is left out.", "on_G₀W₀'s_levels": "The same sum, on ωB97X-D3(BJ)'s orbitals in that basis, with their binding energies from PySCF's G₀W₀ (density-fitted, by analytic continuation), and with no level moved. Each estimates a band of the photoelectron spectrum, without spin–orbit coupling, though beyond about 20 eV a real band often breaks up into satellites. Levels that DFT puts deeper than 40 eV only keep DFT's energies, and are marked so. A level's make-up is Löwdin's, in the free atoms' orbitals.", "dipole_and_polarisability": "ωB97M-V without its VV10 term, in PySCF, with all electrons in x2c-TZVPPall and diffuse functions. The polarisability is the electronic part alone, from the dipole in small static fields."}, "checks_against_measurements": ["On 1 measured peak cross section of a transition metal's compound, BEB on Hartree–Fock's levels is off by 0.30 Å² (2.0%), but that is too few to judge. BEB on G₀W₀'s levels is off by 9.7%.", "The rates, and the cross sections away from the peak, aren't checked.", "On 23 measured first photoelectron bands of transition metals' compounds (mostly closed shells), G₀W₀ is off by a mean of 0.25 eV (2.6%) and at most 0.7 eV, which passes the limit of 5% that was set beforehand. Their deeper levels aren't checked.", "On 16 measured polarisabilities (of hydrides, halides, three metallocenes and OsO4), ωB97M-V is off by a mean of 0.31 Å³ (3.6%), which passes the limit of 6% that was set beforehand, as do its trends. It had no case like this one, so this counts as unchecked."], "vertical_ionisation_energy_eV": {"ωB97M-V": 10.38, "PBE0-D3(BJ)": 10.24, "r²SCAN-D4": 10.07, "B2GP-PLYP-D3(BJ)": 10.43, "CCSD(T)": 10.53}, "Hartree–Fock_orbitals_[binding_eV,kinetic_eV,electrons]": [[11.7, 42.6, 2, "moved to the ionisation energy"], [14.6, 39.3, 2], [16.4, 54.2, 2], [16.9, 33.4, 2], [17.2, 83.8, 6], [17.7, 81.8, 4], [18.0, 72.9, 4], [18.4, 72.8, 2], [19.2, 75.5, 6], [19.5, 53.0, 2], [20.2, 77.0, 2], [25.3, 39.5, 2], [32.6, 49.5, 2], [41.6, 106.0, 4], [42.8, 104.7, 4], [51.5, 48.0, 6], [80.6, 31.3, 2], [306.9, 435.9, 2], [424.5, 601.9, 2], [715.5, 1013.4, 8]], "BEB_cross_section_Å²": {"12 eV": 0.166, "15 eV": 0.486, "20 eV": 1.75, "30 eV": 5.36, "50 eV": 9.18, "70 eV": 10.8, "100 eV": 11.4, "200 eV": 10.3, "500 eV": 6.67, "1000 eV": 4.22}, "its_peak": {"eV": 106, "Å²": 11.4}, "BEB_rate_coefficient_for_Maxwellian_electrons_m³_per_s": {"kT = 2 eV": {"value": 9e-17, "with_the_methods'_highest_and_lowest_ionisation_energies": [8.3e-17, 1.1e-16]}, "kT = 3 eV": {"value": 8.7e-16, "with_the_methods'_highest_and_lowest_ionisation_energies": [8.3e-16, 9.6e-16]}, "kT = 5 eV": {"value": 7.3e-15, "with_the_methods'_highest_and_lowest_ionisation_energies": [7.2e-15, 7.7e-15]}, "kT = 10 eV": {"value": 5.2e-14, "with_the_methods'_highest_and_lowest_ionisation_energies": [5.1e-14, 5.3e-14]}}, "on_G₀W₀'s_levels": {"G₀W₀_levels_[binding_eV,kinetic_eV,electrons,make-up]": [[10.7, 45.9, 2, "66% N 2p"], [13.5, 44.5, 2, "29% N 2p, 25% H 1s"], [14.5, 76.9, 2, "76% F 2p"], [14.6, 89.3, 4, "98% F 2p"], [14.9, 85.7, 4, "95% F 2p"], [15.2, 82.6, 2, "95% F 2p"], [15.6, 69.9, 4, "70% F 2p"], [15.7, 37.1, 2, "46% C 2p, 24% H 1s"], [16.0, 64.2, 2, "58% F 2p"], [16.6, 71.7, 6, "72% F 2p"], [17.3, 73.9, 2, "70% F 2p"], [17.6, 45.7, 2, "30% N 2p, 22% F 2p"], [22.6, 40.6, 2, "33% H 1s, 31% C 2s"], [27.9, 50.1, 2, "50% N 2s"], [35.5, 109.1, 4, "91% F 2s"], [36.4, 106.2, 4, "86% F 2s"], [45.4, 46.4, 6, "92% Nb 4p", "DFT's"], [70.4, 31.3, 2, "97% Nb 4s", "DFT's"], [280.8, 435.5, 2, "99% C 1s", "DFT's"], [393.1, 601.4, 2, "100% N 1s", "DFT's"], [673.8, 1012.9, 8, "100% F 1s", "DFT's"]], "BEB_cross_section_Å²": {"12 eV": 0.121, "15 eV": 0.519, "20 eV": 2.9, "30 eV": 7.18, "50 eV": 11.5, "70 eV": 13.2, "100 eV": 13.8, "200 eV": 12.2, "500 eV": 7.78, "1000 eV": 4.89}, "its_peak": {"eV": 100, "Å²": 13.8}, "BEB_rate_coefficient_for_Maxwellian_electrons_m³_per_s": {"kT = 2 eV": 1e-16, "kT = 3 eV": 1.2e-15, "kT = 5 eV": 1e-14, "kT = 10 eV": 6.9e-14}, "agreement": "Its first level, at 10.67 eV, is 3% above ωB97M-V's vertical ionisation energy. Its peak is 20% above that on Hartree–Fock's levels, and its rate at kT = 3 eV is 34% above theirs."}, "in_ωB97M-V": {"dipole_moment_D": 3.1, "mean_polarisability_Å³": 9.46}, "atoms_in_ωB97X-D3(BJ)_Å": "Nb 0.000 0.000 0.000; F -1.292 1.255 -0.466; F -1.288 -1.365 0.065; F 1.370 1.262 -0.213; F 0.533 -0.349 1.748; C 2.014 -0.776 -2.228; N 0.828 -1.017 -1.413; H 2.756 -1.564 -2.070; H 1.750 -0.747 -3.289; H 2.457 0.179 -1.954; H 0.353 -1.881 -1.645", "run_times": ["ωB97X-D3(BJ) relaxations of a neutral species, with its vibrations, and its single points in four functionals and with spin–orbit coupling, and its ions at that structure, its Hartree–Fock orbitals and its dipole in small fields, in PySCF (11 atoms): 838 s on 8 vCPUs (Intel Xeon).", "ωB97X-D3(BJ) single points of a neutral and its cation, with the neutral's Hartree–Fock orbitals and G0W0 levels, in PySCF (11 atoms): 52 s on 8 vCPUs (Intel Xeon)."]}